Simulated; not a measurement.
{"formula": "Sr2AcUS6", "space_group": "P2_1/c", "property": "magnetic ground state among collinear orders", "method": {"name": "r²SCAN+rVV10", "program": "dft", "known_error": "On compounds of Ce, Yb and the actinides in our tests, it told rightly whether a magnet has a net moment or is an antiferromagnet in 29 of 41, and gave moments to 30 of 43 that have no magnetic order."}, "notes": ["The moments are spins alone, and a site's is that within a sphere whose radius is about 0.4 of its atom's shortest bond.", "A label such as S1 counts that element's sites, in the structure's order.", "The values with spin–orbit coupling rest on a further run, with no atom moved and the spins started along c. All the others leave it out. A small change in an actinide's spin doesn't show that the coupling matters little.", "A partly filled 5f shell has several states in r²SCAN, and a calculation can end in one that is up to 0.1 eV per atom above the lowest, with another gap and another ranking of the magnetic orders.", "The moments on uranium are the spins alone, without the orbital moment, which opposes the spin and is usually as large or larger. The real moments on uranium, and their order, may be quite different, or they may vanish.", "r²SCAN puts the filled 5f levels of uranium too high and the empty ones too low, so the real gap may be much wider than r²SCAN's.", "With spin–orbit coupling a gap in r²SCAN+rVV10 is usually too narrow, so it needn't be nearer the real one than the gap without."], "caution": "Some of these results are doubtful; see the notes after them.", "values": {"magnetic_order": "antiferromagnetic", "kind_of_order_is_decided_in_this_method": true, "net_moment_μB_per_formula_unit": 0.0, "site_moments_μB": {"U": [1.18, -1.18], "S1": [0.04, -0.04], "S2": [0.04, -0.04], "S3": [0.04, -0.04]}, "with_spin_orbit": {"sizes_of_spin_moments_μB": {"U": 1.07}}, "without_it_on_the_same_k_points": {"sizes_of_spin_moments_μB": {"U": 1.18}}, "list_of_orders": [{"order": "the ground state's order (spins opposed in all of the U–U pairs at 7.04 Å and all at 7.30 Å)", "energy_meV_per_magnetic_atom": -1.0}, {"order": "spins opposed in all of the U–U pairs at 7.04 Å and none at 7.30 Å", "energy_meV_per_magnetic_atom": -0.9}, {"order": "spins opposed in none of the U–U pairs at 7.04 Å and half at 7.30 Å", "energy_meV_per_magnetic_atom": -0.8}, {"order": "parallel spins", "energy_meV_per_magnetic_atom": 0}]}, "structure": {"cell": {"a": 7.041, "b": 7.617, "c": 12.447, "beta": 123.85}, "sites": [["Sr", "4e", 0.2801, 0.0831, 0.7502], ["Ac", "2a", 0, 0, 0], ["U", "2d", 0.5, 0, 0.5], ["S", "4e", 0.132, 0.0545, 0.2674], ["S", "4e", 0.2678, 0.6773, 0.067], ["S", "4e", 0.4082, 0.2067, 0.0752]], "relaxed_in": "r²SCAN+rVV10", "starting_structure": "a calculated one from the Alexandria database"}, "ground_state": {"method": "r²SCAN+rVV10", "program": "dft", "energy_above_hull_meV_per_atom": 59}, "notes_on_the_results": {"notes": ["By their coarse meshes of k-points, the list's energies can be several meV off.", "Spins are opposed in all of the U–U pairs at 7.04 Å and in all at 7.30 Å. The spins form alternating (1 0 −2) layers, 5.8 Å apart. With its spins parallel, the net moment is 1.00 μB per formula unit, which counts the spin outside the spheres too. The spins lie 7.0 Å or more apart and hardly couple, so they would be paramagnetic at all but the lowest temperatures.", "This is the lowest state found from seven collinear starts. The list's distances and energies, per U, are from rougher runs with fewer k-points, on the structure relaxed from parallel spins. With the full k-points, and relaxed only where that promised a gain, this state lies 1.0 meV per U below parallel spins. Relaxing this order promised next to no gain, so its structure is the one to which the parallel start relaxed. The list leaves out further states, from 0.0 up.", "The ground state's band edges weren't searched for again with spin–orbit coupling, so its gap with that may be too wide."]}}